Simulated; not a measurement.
{"formula": "Cs3BAs2", "space_group": "C2/c", "property": "electric field gradients and quadrupole couplings", "method": {"name": "r²SCAN+rVV10", "program": "dft", "known_error": "In our tests on 74 crystals, 83 quadrupole couplings of various elements lay typically 10% from the measured ones, and within 25% four times in five, though small ones can be far off."}, "notes": ["The gradients are for atoms at rest. Vzz is the tensor's principal value of largest size. A coupling is the size of eQVzz/h, for the isotope's tabulated quadrupole moment Q (Stone, IAEA, INDC(NDS)-0833, 2021). A site's number counts its element's sites in the structure's order.", "The remaining notes are on the crystal's structure and ground state.", "The gap in r²SCAN+rVV10 is typically 20 to 30% too narrow, by our tests."], "caution": "Some of these results are doubtful; see the notes after them.", "values": {"sites": {"Cs1": {"Vzz_1e21_V_per_m2": 4.08, "asymmetry": 0.83, "isotope": "133Cs", "quadrupole_coupling_size_MHz": 0.338, "highest_NQR_line_MHz": 0.067}, "Cs2": {"Vzz_1e21_V_per_m2": 6.06, "asymmetry": 0.31, "isotope": "133Cs", "quadrupole_coupling_size_MHz": 0.503, "highest_NQR_line_MHz": 0.107}, "B": {"Vzz_1e21_V_per_m2": -2.57, "asymmetry": 0.01, "isotope": "11B", "quadrupole_coupling_size_MHz": 2.53, "highest_NQR_line_MHz": 1.26}, "As": {"Vzz_1e21_V_per_m2": -3.04, "asymmetry": 0.57, "Vzz_axis": "at 15° to its shortest bond (to B)", "isotope": "75As", "quadrupole_coupling_size_MHz": 22.9, "highest_NQR_line_MHz": 12.0}}}, "structure": {"cell": {"a": 9.971, "b": 9.782, "c": 10.051, "beta": 110.31}, "sites": [["Cs", "4e", 0, 0.1546, 0.25], ["Cs", "8f", 0.2035, 0.4476, 0.9826], ["B", "4e", 0, 0.787, 0.25], ["As", "8f", 0.122, 0.2152, 0.645]], "relaxed_in": "r²SCAN+rVV10", "starting_structure": "a calculated one from the Materials Project"}, "ground_state": {"method": "r²SCAN+rVV10", "program": "dft", "energy_above_hull_meV_per_atom": 0, "magnetic_order": "none"}, "notes_on_the_results": {"notes": ["By Löwdin's projections, As's p orbital along the axis of Vzz holds 1.14 electrons, and the two across it 1.29 each on average. These counts move charge from anions to cations, so they compare only between sites with like neighbours, and to about 0.03 electron. In our tests an imbalance of under 0.2 electron followed the gradient poorly.", "Where the asymmetry is near 1, Vzz's sign and axis say little."]}, "run_times": {"this_property": ["r²SCAN+rVV10 single point with electric field gradients (12 atoms, 96 k-points): 15 s on 16 vCPUs (AMD EPYC).", "r²SCAN+rVV10 single point (12 atoms, 96 k-points): 14 s on 16 vCPUs (AMD EPYC).", "Together these used 7.7 vCPU-minutes."]}}